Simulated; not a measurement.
{"formula": "Ca2YW2O8(AsO4)", "space_group": "I4_1/a", "property": "surface energy and band edges", "of": {"face": "(1 1 6)", "termination": "O, with O at 0.17 Å, O at 0.26 Å and O at 0.97 Å beneath it as cut"}, "method": {"name": "r²SCAN on a slab, with HSE06 for the band edges that are marked so", "program": "dft", "known_error": "In our tests on ten faces, ionisation energies were on average 0.4 eV off in HSE06 and 0.8 in r²SCAN, and up to 1.1 and 1.7 too low (MgO), and seven faces' affinities 0.3 and 0.4 eV off on average, and up to 0.9 and 1.2; the surface energy is untested."}, "notes": ["The band edges are the crystal's own, and leave out the face's states in the gap.", "The cut isn't flat, but goes round some atoms.", "The cut breaks 10.9 Ca–O (2.33 to 2.62 Å) and 5.4 Y–O (2.31 to 2.40 Å) bonds per nm², for the two new faces together.", "The slab is bare and stoichiometric. A learned potential (PET-OMat) chose its cut and starting positions, from which r²SCAN relaxed it, with its middle held. A reconstruction may have been missed.", "The values leave out spin–orbit coupling.", "The remaining notes are on the crystal's structure and ground state.", "In a wide-gap oxide of Ti, V, Nb, Ta, Mo or W, the gap in r²SCAN is typically 0 to 15% below the measured edge of absorption, by our tests."], "structure": {"origin_choice": 2, "cell": {"a": 5.144, "c": 33.953}, "sites": [["Ca", "8e", 0, 0.25, 0.4591], ["Y", "4a", 0, 0.25, 0.125], ["W", "8e", 0, 0.25, 0.2978], ["As", "4b", 0, 0.25, 0.625], ["O", "16f", 0.1345, 0.0089, 0.2665], ["O", "16f", 0.1592, 0.474, 0.071], ["O", "16f", 0.1852, 0.0427, 0.5976]], "relaxed_in": "r²SCAN", "starting_structure": "a measured one from the Crystallography Open Database", "slab": {"atoms": 216, "thickness_A": 18.4, "surface_cell": {"a": 7.27, "b": 20.18, "gamma": 90.0}}}, "values": {"surface_energy_J_per_m2": 0.86, "ionisation_energy_eV": 7.98, "electron_affinity_eV": 3.64, "ionisation_energy_hse06_eV": 8.77, "electron_affinity_hse06_eV": 3.31, "gap_at_face_eV": 3.52, "filled_surface_states_above_valence_top_eV": 0.82, "tensile_surface_stress_averaged_over_directions_N_per_m": 1.0, "outer_atoms_move_out_from_slab_middle_A": {"O": 0.01}}, "ground_state": {"method": "r²SCAN", "program": "dft", "energy_above_hull_meV_per_atom": 0, "magnetic_order": "none"}, "notes_on_the_results": {"notes": ["Another cut of this face gives 0.88 J/m²."]}, "run_times": {"this_property": ["The learned potential PET-OMat, first guess at the structure, which DFT may not use (36 atoms): 7 s on 4 vCPUs (AMD EPYC).", "The learned potential PET-OMat, screening and relaxations of candidate slabs, 5 runs: from 8 s (at most 128 atoms) to 11 min (at most 200 atoms, 6 faces) on 16 vCPUs, summing to 33 min.", "r²SCAN relaxation in a fixed cell, 8 runs (cell with vacuum): from 24 s (36 atoms, 16 k-points, 6 steps) to 4.6 min (216 atoms, 3 k-points, 9 steps) on 16 vCPUs (Intel Xeon), summing to 20 min.", "r²SCAN single point, 5 runs (36 atoms): from 42 s (9 k-points, cell with vacuum) to 93 s (32 k-points) on 4 vCPUs (Intel Xeon), summing to 5.8 min.", "r²SCAN single point, 10 runs (cell with vacuum): from 40 s (72 atoms, 16 k-points) to 3.5 min (180 atoms, 8 k-points) on 16 vCPUs (Intel Xeon), summing to 17 min.", "r²SCAN single point with band energies, 4 runs (cell with vacuum): from 2.0 min (72 atoms, 16 k-points, bands at 38 k-points) to 6.8 min (216 atoms, 3 k-points, bands at 11 k-points) on 16 vCPUs (Intel Xeon), summing to 21 min.", "r²SCAN single point with band energies (36 atoms, 25 k-points, bands at 1 k-point): 35 s on 4 vCPUs (Intel Xeon).", "HSE06 single point with band energies (36 atoms, 25 k-points, bands at 1 k-point): 41 s on 16 vCPUs (Intel Xeon).", "HSE06 single point, 4 runs (cell with vacuum): from 72 s (36 atoms, 9 k-points) to 9.1 min (144 atoms, 2 k-points) on 16 vCPUs (Intel Xeon), summing to 20 min.", "Together these used 30 vCPU-hours.", "These runs were for 4 cuts of its faces together."]}}